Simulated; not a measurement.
{"material": "amorphous B₀.₇La₀.₃O₁.₅ on 4H-SiC", "family": "amorphous insulators on GaN and silicon carbide", "design": {"channel": "4H-SiC", "host": "B", "guest": "La", "share": 0.3, "nitrogen": 0}, "what": "one periodic stack of amorphous B₀.₇La₀.₃O₁.₅ and 4H-SiC(0001), with two interfaces", "formula": "La13B31C120H24O78Si120", "method": "Quenched from the melt with the learned potential PET-MAD, and partly relaxed in r²SCAN with the channel's inner planes held. The barriers use this stack's line-up, HSE06 edges for the channel, and dielectric-dependent PBE0 edges for the vibrating glass. The channel is two mirrored halves, whose backs are capped with hydrogen and face each other across a gap.", "check_against_measurements": {"summary": "Barriers for holes were compared with 18 photoemission values from three groups, mostly of simple oxides on GaN. A change of insulator within one group's values was 0.63 eV off, against 1.03 eV for predicting no change, but among the metal oxides alone it was hardly better than predicting no change. Barriers for electrons failed the same check (1.6 eV off, no better than no change), and oxynitrides, the interface's own dipole and the other properties are unchecked.", "properties": {"barrier for holes": {"bar": "missed, with an error in a change of 0.63 eV, where 0.5 was allowed and predicting no change gives 1.03", "least_change_taken_as_resolved": "0.65 eV"}}, "failed": {"barrier for electrons": "an error in a change of 1.63 eV, against a bar of 0.50 and 1.60 for predicting no change"}}, "known_limit": "Against 12 measured cases on GaN and SiC, ten of this method's conduction edges were within about 0.8 eV, as often high as low. MgO's was about 3 eV too low, and that of an oxide of Al and Ti 1.5 eV too high. So a change in the barrier for electrons between insulators was no better than predicting none.", "caveats": ["By our own rule, a cell is partly crystallised if its cations' strongest Bragg peak is over half a perfect crystal's. Glassy ones have 0.15 to 0.4 of it, and some lie between.", "The hybrid's gaps of these glasses can miss those of real films by about 2 eV either way. Silica's is 9.9 eV against a measured 8.9 (Afanas'ev and Stesmans, 2000), and MgO's barriers on GaN are 2.3 eV for holes and 0.1 for electrons, against a measured 1.2 and 2.8 (Supardan and colleagues, 2019)."], "quench_ps": 14.1, "partly_crystallised": false, "strongest_bragg_peak_of_the_cations": 0.204, "barriers_ev": {"electrons": 1.339, "holes": 3.117}, "r2scan_gap_at_one_k_point_ev": 2.627, "largest_force_left_ev_angstrom": 0.112, "structure_from_learned_potential": {"lattice_angstrom": [[9.228, 5.328, 0.0], [-9.228, 5.328, 0.0], [0.0, 0.0, 45.307]], "sites_fractional": [["Si", 0.0011, 0.5011, 0.603], ["Si", 0.1628, 0.8364, 0.6014], ["Si", 0.0006, 0.9991, 0.6039], ["Si", 0.1607, 0.3354, 0.6036], ["Si", 0.3326, 0.6684, 0.6062], ["Si", 0.3351, 0.1691, 0.6061], ["Si", 0.5012, 0.501, 0.6068], ["Si", 0.6679, 0.835, 0.6035], ["Si", 0.4995, 0.001, 0.6068], ["Si", 0.6705, 0.3369, 0.6062], ["Si", 0.8403, 0.6746, 0.6046], ["Si", 0.8388, 0.1775, 0.6051], ["C", 0.1684, 0.6698, 0.5907], ["C", 0.3348, 0.0029, 0.5913], ["C", 0.1674, 0.1694, 0.5919], ["C", 0.3339, 0.5014, 0.5922], ["C", 0.5002, 0.8344, 0.5918], ["C", 0.5019, 0.3356, 0.5921], ["C", 0.6682, 0.6679, 0.5919], ["C", 0.8345, 0.0051, 0.5921], ["C", 0.6671, 0.168, 0.5922], ["C", 0.8345, 0.5045, 0.5913], ["C", 0.9986, 0.8359, 0.588], ["C", 0.9994, 0.3357, 0.5884], ["Si", 0.1672, 0.6669, 0.5491], ["Si", 0.3343, 0.0012, 0.5494], ["Si", 0.1671, 0.1671, 0.5496], ["Si", 0.3336, 0.5004, 0.5499], ["Si", 0.4997, 0.8335, 0.5497], ["Si", 0.5002, 0.3337, 0.55], ["Si", 0.6667, 0.6663, 0.5496], ["Si", 0.8335, 0.0012, 0.5495], ["Si", 0.6666, 0.1669, 0.55], ["Si", 0.8332, 0.5007, 0.5495], ["Si", 0.9993, 0.8334, 0.5479], ["Si", 0.9995, 0.3333, 0.5481], ["C", 0.1667, 0.5, 0.5355], ["C", 0.3333, 0.8333, 0.5355], ["C", 0.1667, 1.0, 0.5355], ["C", 0.3333, 0.3333, 0.5355], ["C", 0.5, 0.6667, 0.5355], ["C", 0.5, 0.1667, 0.5355], ["C", 0.6667, 0.5, 0.5355], ["C", 0.8333, 0.8333, 0.5355], ["C", 0.6667, 1.0, 0.5355], ["C", 0.8333, 0.3333, 0.5355], ["C", 0.0, 0.6667, 0.5355], ["C", 0.0, 0.1667, 0.5355], ["Si", 0.1667, 0.5, 0.4937], ["Si", 0.3333, 0.8333, 0.4937], ["Si", 0.1667, 1.0, 0.4937], ["Si", 0.3333, 0.3333, 0.4937], ["Si", 0.5, 0.6667, 0.4937], ["Si", 0.5, 0.1667, 0.4937], ["Si", 0.6667, 0.5, 0.4937], ["Si", 0.8333, 0.8333, 0.4937], ["Si", 0.6667, 1.0, 0.4937], ["Si", 0.8333, 0.3333, 0.4937], ["Si", 0.0, 0.6667, 0.4937], ["Si", 0.0, 0.1667, 0.4937], ["C", 0.1667, 0.6667, 0.4798], ["C", 0.3333, 0.0, 0.4798], ["C", 0.1667, 0.1667, 0.4798], ["C", 0.3333, 0.5, 0.4798], ["C", 0.5, 0.8333, 0.4798], ["C", 0.5, 0.3333, 0.4798], ["C", 0.6667, 0.6667, 0.4798], ["C", 0.8333, 0.0, 0.4798], ["C", 0.6667, 0.1667, 0.4798], ["C", 0.8333, 0.5, 0.4798], ["C", 0.0, 0.8333, 0.4798], ["C", 0.0, 0.3333, 0.4798], ["Si", 0.1667, 0.6667, 0.4381], ["Si", 0.3333, 0.0, 0.4381], ["Si", 0.1667, 0.1667, 0.4381], ["Si", 0.3333, 0.5, 0.4381], ["Si", 0.5, 0.8333, 0.4381], ["Si", 0.5, 0.3333, 0.4381], ["Si", 0.6667, 0.6667, 0.4381], ["Si", 0.8333, 0.0, 0.4381], ["Si", 0.6667, 0.1667, 0.4381], ["Si", 0.8333, 0.5, 0.4381], ["Si", 0.0, 0.8333, 0.4381], ["Si", 0.0, 0.3333, 0.4381], ["C", 1.0, 0.5, 0.4244], ["C", 0.1667, 0.8333, 0.4244], ["C", 0.0, 0.0, 0.4244], ["C", 0.1667, 0.3333, 0.4244], ["C", 0.3333, 0.6667, 0.4244], ["C", 0.3333, 0.1667, 0.4244], ["C", 0.5, 0.5, 0.4244], ["C", 0.6667, 0.8333, 0.4244], ["C", 0.5, 1.0, 0.4244], ["C", 0.6667, 0.3333, 0.4244], ["C", 0.8333, 0.6667, 0.4244], ["C", 0.8333, 0.1667, 0.4244], ["Si", 1.0, 0.5, 0.3826], ["Si", 0.1667, 0.8333, 0.3826], ["Si", 0.0, 0.0, 0.3826], ["Si", 0.1667, 0.3333, 0.3826], ["Si", 0.3333, 0.6667, 0.3826], ["Si", 0.3333, 0.1667, 0.3826], ["Si", 0.5, 0.5, 0.3826], ["Si", 0.6667, 0.8333, 0.3826], ["Si", 0.5, 1.0, 0.3826], ["Si", 0.6667, 0.3333, 0.3826], ["Si", 0.8333, 0.6667, 0.3826], ["Si", 0.8333, 0.1667, 0.3826], ["C", 0.1667, 0.6667, 0.3686], ["C", 0.3333, 0.0, 0.3686], ["C", 0.1667, 0.1667, 0.3686], ["C", 0.3333, 0.5, 0.3686], ["C", 0.5, 0.8333, 0.3686], ["C", 0.5, 0.3333, 0.3686], ["C", 0.6667, 0.6667, 0.3686], ["C", 0.8333, 0.0, 0.3686], ["C", 0.6667, 0.1667, 0.3686], ["C", 0.8333, 0.5, 0.3686], ["C", 0.0, 0.8333, 0.3686], ["C", 0.0, 0.3333, 0.3686], ["H", 0.1667, 0.6667, 0.345], ["H", 0.3333, 0.0, 0.345], ["H", 0.1667, 0.1667, 0.345], ["H", 0.3333, 0.5, 0.345], ["H", 0.5, 0.8333, 0.345], ["H", 0.5, 0.3333, 0.345], ["H", 0.6667, 0.6667, 0.345], ["H", 0.8333, 0.0, 0.345], ["H", 0.6667, 0.1667, 0.345], ["H", 0.8333, 0.5, 0.345], ["H", 0.0, 0.8333, 0.345], ["H", 0.0, 0.3333, 0.345], ["Si", 0.9943, 0.4941, 0.9993], ["Si", 0.1578, 0.8294, 0.999], ["Si", 0.9999, 0.004, 0.9986], ["Si", 0.1686, 0.3363, 0.0029], ["Si", 0.3281, 0.6602, 0.9999], ["Si", 0.3341, 0.1723, 0.9964], ["Si", 0.4941, 0.503, 0.0012], ["Si", 0.6653, 0.8363, 0.0007], ["Si", 0.4966, 0.9992, 0.9996], ["Si", 0.6696, 0.3347, 0.0018], ["Si", 0.8376, 0.6695, 0.9995], ["Si", 0.8319, 0.1712, 0.9991], ["C", 0.1625, 0.6638, 0.0126], ["C", 0.3287, 1.0, 0.0115], ["C", 0.1681, 0.1678, 0.0137], ["C", 0.3325, 0.502, 0.0166], ["C", 0.495, 0.8312, 0.0133], ["C", 0.501, 0.3365, 0.0129], ["C", 0.6675, 0.6681, 0.0126], ["C", 0.8321, 0.0037, 0.013], ["C", 0.6634, 0.1647, 0.0142], ["C", 0.8343, 0.5022, 0.0146], ["C", 0.998, 0.8363, 0.014], ["C", 0.9984, 0.3326, 0.0145], ["Si", 0.1657, 0.6658, 0.055], ["Si", 0.332, 0.0002, 0.0545], ["Si", 0.1672, 0.1662, 0.0552], ["Si", 0.3333, 0.5006, 0.0568], ["Si", 0.4988, 0.8329, 0.0553], ["Si", 0.4997, 0.3335, 0.0552], ["Si", 0.6673, 0.6669, 0.0552], ["Si", 0.8335, 0.0013, 0.0551], ["Si", 0.6661, 0.1658, 0.0557], ["Si", 0.834, 0.5009, 0.0558], ["Si", 0.9999, 0.8341, 0.0554], ["Si", 0.9994, 0.3331, 0.0558], ["C", 0.1667, 0.5, 0.0693], ["C", 0.3333, 0.8333, 0.0693], ["C", 0.1667, 1.0, 0.0693], ["C", 0.3333, 0.3333, 0.0693], ["C", 0.5, 0.6667, 0.0693], ["C", 0.5, 0.1667, 0.0693], ["C", 0.6667, 0.5, 0.0693], ["C", 0.8333, 0.8333, 0.0693], ["C", 0.6667, 1.0, 0.0693], ["C", 0.8333, 0.3333, 0.0693], ["C", 0.0, 0.6667, 0.0693], ["C", 0.0, 0.1667, 0.0693], ["Si", 0.1667, 0.5, 0.1111], ["Si", 0.3333, 0.8333, 0.1111], ["Si", 0.1667, 1.0, 0.1111], ["Si", 0.3333, 0.3333, 0.1111], ["Si", 0.5, 0.6667, 0.1111], ["Si", 0.5, 0.1667, 0.1111], ["Si", 0.6667, 0.5, 0.1111], ["Si", 0.8333, 0.8333, 0.1111], ["Si", 0.6667, 1.0, 0.1111], ["Si", 0.8333, 0.3333, 0.1111], ["Si", 0.0, 0.6667, 0.1111], ["Si", 0.0, 0.1667, 0.1111], ["C", 0.1667, 0.6667, 0.1251], ["C", 0.3333, 0.0, 0.1251], ["C", 0.1667, 0.1667, 0.1251], ["C", 0.3333, 0.5, 0.1251], ["C", 0.5, 0.8333, 0.1251], ["C", 0.5, 0.3333, 0.1251], ["C", 0.6667, 0.6667, 0.1251], ["C", 0.8333, 0.0, 0.1251], ["C", 0.6667, 0.1667, 0.1251], ["C", 0.8333, 0.5, 0.1251], ["C", 0.0, 0.8333, 0.1251], ["C", 0.0, 0.3333, 0.1251], ["Si", 0.1667, 0.6667, 0.1667], ["Si", 0.3333, 0.0, 0.1667], ["Si", 0.1667, 0.1667, 0.1667], ["Si", 0.3333, 0.5, 0.1667], ["Si", 0.5, 0.8333, 0.1667], ["Si", 0.5, 0.3333, 0.1667], ["Si", 0.6667, 0.6667, 0.1667], ["Si", 0.8333, 0.0, 0.1667], ["Si", 0.6667, 0.1667, 0.1667], ["Si", 0.8333, 0.5, 0.1667], ["Si", 0.0, 0.8333, 0.1667], ["Si", 0.0, 0.3333, 0.1667], ["C", 1.0, 0.5, 0.1805], ["C", 0.1667, 0.8333, 0.1805], ["C", 0.0, 0.0, 0.1805], ["C", 0.1667, 0.3333, 0.1805], ["C", 0.3333, 0.6667, 0.1805], ["C", 0.3333, 0.1667, 0.1805], ["C", 0.5, 0.5, 0.1805], ["C", 0.6667, 0.8333, 0.1805], ["C", 0.5, 1.0, 0.1805], ["C", 0.6667, 0.3333, 0.1805], ["C", 0.8333, 0.6667, 0.1805], ["C", 0.8333, 0.1667, 0.1805], ["Si", 1.0, 0.5, 0.2223], ["Si", 0.1667, 0.8333, 0.2223], ["Si", 0.0, 0.0, 0.2223], ["Si", 0.1667, 0.3333, 0.2223], ["Si", 0.3333, 0.6667, 0.2223], ["Si", 0.3333, 0.1667, 0.2223], ["Si", 0.5, 0.5, 0.2223], ["Si", 0.6667, 0.8333, 0.2223], ["Si", 0.5, 1.0, 0.2223], ["Si", 0.6667, 0.3333, 0.2223], ["Si", 0.8333, 0.6667, 0.2223], ["Si", 0.8333, 0.1667, 0.2223], ["C", 0.1667, 0.6667, 0.2362], ["C", 0.3333, 0.0, 0.2362], ["C", 0.1667, 0.1667, 0.2362], ["C", 0.3333, 0.5, 0.2362], ["C", 0.5, 0.8333, 0.2362], ["C", 0.5, 0.3333, 0.2362], ["C", 0.6667, 0.6667, 0.2362], ["C", 0.8333, 0.0, 0.2362], ["C", 0.6667, 0.1667, 0.2362], ["C", 0.8333, 0.5, 0.2362], ["C", 0.0, 0.8333, 0.2362], ["C", 0.0, 0.3333, 0.2362], ["H", 0.1667, 0.6667, 0.2598], ["H", 0.3333, 0.0, 0.2598], ["H", 0.1667, 0.1667, 0.2598], ["H", 0.3333, 0.5, 0.2598], ["H", 0.5, 0.8333, 0.2598], ["H", 0.5, 0.3333, 0.2598], ["H", 0.6667, 0.6667, 0.2598], ["H", 0.8333, 0.0, 0.2598], ["H", 0.6667, 0.1667, 0.2598], ["H", 0.8333, 0.5, 0.2598], ["H", 0.0, 0.8333, 0.2598], ["H", 0.0, 0.3333, 0.2598], ["O", 0.1026, 0.9632, 0.8411], ["O", 0.8368, 0.9853, 0.8977], ["O", 0.2892, 0.8739, 0.7603], ["B", 0.7655, 0.8398, 0.8985], ["B", 0.3158, 0.3297, 0.8294], ["B", 0.8637, 0.3071, 0.8978], ["O", 0.1247, 0.4798, 0.8158], ["O", 0.4347, 0.4671, 0.7643], ["B", 0.5189, 0.5518, 0.7403], ["O", 0.3271, 0.6686, 0.6423], ["O", 0.6821, 0.9034, 0.7745], ["O", 0.1804, 0.6159, 0.8621], ["B", 0.8461, 0.3988, 0.7363], ["B", 0.9908, 0.2195, 0.7763], ["O", 0.748, 0.3561, 0.7147], ["O", 0.3179, 0.6262, 0.9638], ["O", 0.5456, 0.1404, 0.8116], ["B", 0.5121, 0.9263, 0.7309], ["La", 0.1599, 0.5952, 0.913], ["O", 0.3507, 0.1978, 0.961], ["O", 0.7675, 0.5977, 0.8398], ["O", 0.9991, 0.683, 0.9199], ["O", 0.3046, 0.4675, 0.923], ["O", 0.7955, 0.3305, 0.9218], ["B", 0.3635, 0.2141, 0.6711], ["O", 0.4644, 0.9426, 0.705], ["O", 0.82, 0.4183, 0.7655], ["B", 0.3795, 0.0477, 0.8974], ["B", 0.182, 0.8933, 0.7473], ["B", 0.5561, 0.7689, 0.7645], ["O", 0.8328, 0.6638, 0.7176], ["O", 0.9957, 0.9681, 0.6393], ["O", 0.1313, 0.9667, 0.7673], ["La", 0.5475, 0.385, 0.9321], ["O", 0.1922, 0.3621, 0.9674], ["O", 0.8331, 0.2031, 0.9632], ["B", 0.9606, 0.6665, 0.7162], ["B", 0.0056, 0.8466, 0.6497], ["B", 0.6158, 0.8175, 0.9374], ["O", 0.866, 0.214, 0.6413], ["O", 0.6954, 0.3365, 0.9658], ["O", 0.0018, 0.0147, 0.9633], ["B", 0.5344, 0.2305, 0.7918], ["La", 0.271, 0.2112, 0.7392], ["B", 0.0915, 0.3411, 0.82], ["O", 0.4277, 0.1868, 0.7721], ["O", 0.7881, 0.7724, 0.8738], ["O", 0.3355, 0.1665, 0.6419], ["O", 0.8594, 0.6717, 0.9632], ["O", 0.4926, 0.494, 0.7135], ["O", 0.3727, 0.9474, 0.917], ["O", 0.0181, 0.0118, 0.7178], ["O", 0.0427, 0.8608, 0.6805], ["La", 0.8807, 0.8461, 0.7564], ["La", 0.2851, 0.9751, 0.8091], ["O", 0.9649, 0.2298, 0.8066], ["O", 0.4759, 0.191, 0.898], ["B", 0.8112, 0.6861, 0.8151], ["O", 0.7391, 0.9663, 0.6885], ["O", 0.8234, 0.6182, 0.789], ["O", 0.9924, 0.5955, 0.6939], ["O", 0.6715, 0.8283, 0.6408], ["La", 0.3068, 0.4757, 0.6758], ["La", 0.2014, 0.6284, 0.7637], ["O", 0.7956, 0.2664, 0.8712], ["B", 0.992, 0.7177, 0.9477], ["La", 0.9294, 0.027, 0.8493], ["La", 0.6871, 0.5004, 0.6788], ["B", 0.4678, 0.9388, 0.9364], ["O", 0.2042, 0.7221, 0.8132], ["O", 0.2851, 0.9897, 0.8734], ["O", 0.2152, 0.9668, 0.7174], ["O", 0.618, 0.6925, 0.7476], ["O", 0.004, 0.3371, 0.902], ["O", 0.3692, 0.2457, 0.8357], ["B", 0.0004, 0.356, 0.6511], ["La", 0.6182, 0.3068, 0.8539], ["O", 0.1292, 0.34, 0.6393], ["La", 0.6601, 0.1563, 0.6804], ["O", 0.9903, 0.4399, 0.732], ["O", 0.8697, 0.7047, 0.6411], ["O", 0.4966, 0.9987, 0.9634], ["O", 0.2096, 0.5914, 0.7067], ["B", 0.0867, 0.9546, 0.7038], ["O", 0.125, 0.7983, 0.9634], ["O", 0.4845, 0.2365, 0.6856], ["O", 0.5227, 0.8566, 0.9252], ["O", 0.6622, 0.8427, 0.9652], ["O", 0.4655, 0.6767, 0.7885], ["O", 0.6672, 0.7512, 0.9187], ["O", 0.6839, 0.3434, 0.6419], ["O", 0.4642, 0.507, 0.9653], ["B", 0.174, 0.6139, 0.8332], ["O", 0.0038, 0.4811, 0.6384], ["O", 0.1687, 0.2889, 0.8348], ["O", 0.4942, 0.9939, 0.6427], ["O", 0.5048, 0.503, 0.643], ["O", 0.9647, 0.4647, 0.9632], ["B", 0.3203, 0.4911, 0.9532], ["O", 0.8709, 0.13, 0.7595], ["B", 0.1742, 0.0183, 0.8675], ["B", 0.0518, 0.4966, 0.7024], ["B", 0.7265, 0.0319, 0.7601], ["La", 0.0763, 0.1866, 0.9275], ["O", 0.018, 0.3754, 0.6825], ["B", 0.7337, 0.6268, 0.8683], ["La", 0.2631, 0.8076, 0.6762], ["O", 0.3952, 0.4668, 0.8165], ["O", 0.8415, 0.8224, 0.8122], ["O", 0.0556, 0.7342, 0.74], ["O", 0.6349, 0.0502, 0.7421], ["O", 0.2652, 0.2392, 0.6857], ["O", 0.6533, 0.5116, 0.8851], ["B", 0.8267, 0.3328, 0.9528], ["B", 0.7566, 0.4707, 0.7835], ["O", 0.6301, 0.3819, 0.7973], ["B", 0.4342, 0.5356, 0.7907], ["B", 0.7136, 0.9017, 0.6647], ["O", 0.1329, 0.837, 0.6368], ["O", 0.1287, 0.0895, 0.885], ["O", 0.1246, 0.2895, 0.7655], ["O", 0.4667, 0.7929, 0.7439]]}, "structure_after_r2scan": {"lattice_angstrom": [[9.228, 5.328, 0.0], [-9.228, 5.328, 0.0], [0.0, 0.0, 45.307]], "sites_fractional": [["Si", 0.0008, 0.4988, 0.6033], ["Si", 0.1622, 0.8342, 0.6014], ["Si", 0.9999, 0.9967, 0.6042], ["Si", 0.1601, 0.3322, 0.6034], ["Si", 0.3324, 0.6659, 0.6063], ["Si", 0.3347, 0.1668, 0.606], ["Si", 0.5011, 0.4987, 0.607], ["Si", 0.6674, 0.8332, 0.6036], ["Si", 0.4983, 0.9983, 0.6067], ["Si", 0.6696, 0.3342, 0.6064], ["Si", 0.8392, 0.6716, 0.6047], ["Si", 0.8376, 0.1743, 0.6048], ["C", 0.1678, 0.6678, 0.5909], ["C", 0.3339, 0.0008, 0.5913], ["C", 0.1668, 0.1667, 0.592], ["C", 0.3335, 0.4989, 0.5923], ["C", 0.4999, 0.8323, 0.5919], ["C", 0.5014, 0.3335, 0.5923], ["C", 0.6676, 0.6661, 0.592], ["C", 0.8341, 0.0027, 0.5921], ["C", 0.6662, 0.1658, 0.5922], ["C", 0.8341, 0.502, 0.5915], ["C", 0.9978, 0.8338, 0.5882], ["C", 0.9988, 0.3337, 0.5884], ["Si", 0.1671, 0.6666, 0.5492], ["Si", 0.3342, 0.0008, 0.5495], ["Si", 0.167, 0.1666, 0.5496], ["Si", 0.3337, 0.5, 0.5499], ["Si", 0.4996, 0.8331, 0.5497], ["Si", 0.5002, 0.3334, 0.5501], ["Si", 0.6666, 0.6659, 0.5497], ["Si", 0.8335, 0.0009, 0.5495], ["Si", 0.6664, 0.1665, 0.55], ["Si", 0.8332, 0.5004, 0.5496], ["Si", 0.9991, 0.8331, 0.548], ["Si", 0.9994, 0.3331, 0.5482], ["C", 0.1667, 0.5, 0.5355], ["C", 0.3333, 0.8333, 0.5355], ["C", 0.1667, 1.0, 0.5355], ["C", 0.3333, 0.3333, 0.5355], ["C", 0.5, 0.6667, 0.5355], ["C", 0.5, 0.1667, 0.5355], ["C", 0.6667, 0.5, 0.5355], ["C", 0.8333, 0.8333, 0.5355], ["C", 0.6667, 1.0, 0.5355], ["C", 0.8333, 0.3333, 0.5355], ["C", 0.0, 0.6667, 0.5355], ["C", 0.0, 0.1667, 0.5355], ["Si", 0.1667, 0.5, 0.4937], ["Si", 0.3333, 0.8333, 0.4937], ["Si", 0.1667, 1.0, 0.4937], ["Si", 0.3333, 0.3333, 0.4937], ["Si", 0.5, 0.6667, 0.4937], ["Si", 0.5, 0.1667, 0.4937], ["Si", 0.6667, 0.5, 0.4937], ["Si", 0.8333, 0.8333, 0.4937], ["Si", 0.6667, 1.0, 0.4937], ["Si", 0.8333, 0.3333, 0.4937], ["Si", 0.0, 0.6667, 0.4937], ["Si", 0.0, 0.1667, 0.4937], ["C", 0.1667, 0.6667, 0.4798], ["C", 0.3333, 0.0, 0.4798], ["C", 0.1667, 0.1667, 0.4798], ["C", 0.3333, 0.5, 0.4798], ["C", 0.5, 0.8333, 0.4798], ["C", 0.5, 0.3333, 0.4798], ["C", 0.6667, 0.6667, 0.4798], ["C", 0.8333, 0.0, 0.4798], ["C", 0.6667, 0.1667, 0.4798], ["C", 0.8333, 0.5, 0.4798], ["C", 0.0, 0.8333, 0.4798], ["C", 0.0, 0.3333, 0.4798], ["Si", 0.1667, 0.6667, 0.4381], ["Si", 0.3333, 0.0, 0.4381], ["Si", 0.1667, 0.1667, 0.4381], ["Si", 0.3333, 0.5, 0.4381], ["Si", 0.5, 0.8333, 0.4381], ["Si", 0.5, 0.3333, 0.4381], ["Si", 0.6667, 0.6667, 0.4381], ["Si", 0.8333, 0.0, 0.4381], ["Si", 0.6667, 0.1667, 0.4381], ["Si", 0.8333, 0.5, 0.4381], ["Si", 0.0, 0.8333, 0.4381], ["Si", 0.0, 0.3333, 0.4381], ["C", 1.0, 0.5, 0.4244], ["C", 0.1667, 0.8333, 0.4244], ["C", 0.0, 0.0, 0.4244], ["C", 0.1667, 0.3333, 0.4244], ["C", 0.3333, 0.6667, 0.4244], ["C", 0.3333, 0.1667, 0.4244], ["C", 0.5, 0.5, 0.4244], ["C", 0.6667, 0.8333, 0.4244], ["C", 0.5, 1.0, 0.4244], ["C", 0.6667, 0.3333, 0.4244], ["C", 0.8333, 0.6667, 0.4244], ["C", 0.8333, 0.1667, 0.4244], ["Si", 1.0, 0.5, 0.3826], ["Si", 0.1667, 0.8333, 0.3826], ["Si", 0.0, 0.0, 0.3826], ["Si", 0.1667, 0.3333, 0.3826], ["Si", 0.3333, 0.6667, 0.3826], ["Si", 0.3333, 0.1667, 0.3826], ["Si", 0.5, 0.5, 0.3826], ["Si", 0.6667, 0.8333, 0.3826], ["Si", 0.5, 1.0, 0.3826], ["Si", 0.6667, 0.3333, 0.3826], ["Si", 0.8333, 0.6667, 0.3826], ["Si", 0.8333, 0.1667, 0.3826], ["C", 0.1667, 0.6667, 0.3686], ["C", 0.3333, 0.0, 0.3686], ["C", 0.1667, 0.1667, 0.3686], ["C", 0.3333, 0.5, 0.3686], ["C", 0.5, 0.8333, 0.3686], ["C", 0.5, 0.3333, 0.3686], ["C", 0.6667, 0.6667, 0.3686], ["C", 0.8333, 0.0, 0.3686], ["C", 0.6667, 0.1667, 0.3686], ["C", 0.8333, 0.5, 0.3686], ["C", 0.0, 0.8333, 0.3686], ["C", 0.0, 0.3333, 0.3686], ["H", 0.1667, 0.6667, 0.345], ["H", 0.3333, 0.0, 0.345], ["H", 0.1667, 0.1667, 0.345], ["H", 0.3333, 0.5, 0.345], ["H", 0.5, 0.8333, 0.345], ["H", 0.5, 0.3333, 0.345], ["H", 0.6667, 0.6667, 0.345], ["H", 0.8333, 0.0, 0.345], ["H", 0.6667, 0.1667, 0.345], ["H", 0.8333, 0.5, 0.345], ["H", 0.0, 0.8333, 0.345], ["H", 0.0, 0.3333, 0.345], ["Si", 0.9953, 0.4928, 0.9995], ["Si", 0.1591, 0.8285, 0.9992], ["Si", 0.0002, 0.0025, 0.9992], ["Si", 0.169, 0.3351, 0.0028], ["Si", 0.3293, 0.659, 0.9996], ["Si", 0.3334, 0.1705, 0.9964], ["Si", 0.4958, 0.5019, 0.0017], ["Si", 0.6668, 0.8349, 0.0007], ["Si", 0.4977, 0.9977, 0.9996], ["Si", 0.6704, 0.3334, 0.0016], ["Si", 0.839, 0.6684, 0.9995], ["Si", 0.8324, 0.1694, 0.9997], ["C", 0.164, 0.663, 0.0125], ["C", 0.3299, 0.999, 0.0113], ["C", 0.1683, 0.167, 0.0137], ["C", 0.3331, 0.5008, 0.0165], ["C", 0.4963, 0.8301, 0.0131], ["C", 0.5015, 0.3346, 0.0126], ["C", 0.6688, 0.6672, 0.0127], ["C", 0.8324, 0.002, 0.0133], ["C", 0.6636, 0.1634, 0.0142], ["C", 0.8347, 0.5009, 0.0145], ["C", 0.9992, 0.8353, 0.0141], ["C", 0.9995, 0.3317, 0.0146], ["Si", 0.166, 0.6656, 0.055], ["Si", 0.3321, 0.0001, 0.0544], ["Si", 0.1673, 0.1662, 0.0552], ["Si", 0.3333, 0.5005, 0.0567], ["Si", 0.4988, 0.8325, 0.0552], ["Si", 0.4999, 0.3331, 0.0551], ["Si", 0.6676, 0.6667, 0.0552], ["Si", 0.8335, 0.001, 0.0552], ["Si", 0.666, 0.1656, 0.0557], ["Si", 0.834, 0.5006, 0.0557], ["Si", 0.9999, 0.8338, 0.0554], ["Si", 0.9996, 0.3329, 0.0558], ["C", 0.1667, 0.5, 0.0693], ["C", 0.3333, 0.8333, 0.0693], ["C", 0.1667, 1.0, 0.0693], ["C", 0.3333, 0.3333, 0.0693], ["C", 0.5, 0.6667, 0.0693], ["C", 0.5, 0.1667, 0.0693], ["C", 0.6667, 0.5, 0.0693], ["C", 0.8333, 0.8333, 0.0693], ["C", 0.6667, 1.0, 0.0693], ["C", 0.8333, 0.3333, 0.0693], ["C", 0.0, 0.6667, 0.0693], ["C", 0.0, 0.1667, 0.0693], ["Si", 0.1667, 0.5, 0.1111], ["Si", 0.3333, 0.8333, 0.1111], ["Si", 0.1667, 1.0, 0.1111], ["Si", 0.3333, 0.3333, 0.1111], ["Si", 0.5, 0.6667, 0.1111], ["Si", 0.5, 0.1667, 0.1111], ["Si", 0.6667, 0.5, 0.1111], ["Si", 0.8333, 0.8333, 0.1111], ["Si", 0.6667, 1.0, 0.1111], ["Si", 0.8333, 0.3333, 0.1111], ["Si", 0.0, 0.6667, 0.1111], ["Si", 0.0, 0.1667, 0.1111], ["C", 0.1667, 0.6667, 0.1251], ["C", 0.3333, 0.0, 0.1251], ["C", 0.1667, 0.1667, 0.1251], ["C", 0.3333, 0.5, 0.1251], ["C", 0.5, 0.8333, 0.1251], ["C", 0.5, 0.3333, 0.1251], ["C", 0.6667, 0.6667, 0.1251], ["C", 0.8333, 0.0, 0.1251], ["C", 0.6667, 0.1667, 0.1251], ["C", 0.8333, 0.5, 0.1251], ["C", 0.0, 0.8333, 0.1251], ["C", 0.0, 0.3333, 0.1251], ["Si", 0.1667, 0.6667, 0.1667], ["Si", 0.3333, 0.0, 0.1667], ["Si", 0.1667, 0.1667, 0.1667], ["Si", 0.3333, 0.5, 0.1667], ["Si", 0.5, 0.8333, 0.1667], ["Si", 0.5, 0.3333, 0.1667], ["Si", 0.6667, 0.6667, 0.1667], ["Si", 0.8333, 0.0, 0.1667], ["Si", 0.6667, 0.1667, 0.1667], ["Si", 0.8333, 0.5, 0.1667], ["Si", 0.0, 0.8333, 0.1667], ["Si", 0.0, 0.3333, 0.1667], ["C", 1.0, 0.5, 0.1805], ["C", 0.1667, 0.8333, 0.1805], ["C", 0.0, 0.0, 0.1805], ["C", 0.1667, 0.3333, 0.1805], ["C", 0.3333, 0.6667, 0.1805], ["C", 0.3333, 0.1667, 0.1805], ["C", 0.5, 0.5, 0.1805], ["C", 0.6667, 0.8333, 0.1805], ["C", 0.5, 1.0, 0.1805], ["C", 0.6667, 0.3333, 0.1805], ["C", 0.8333, 0.6667, 0.1805], ["C", 0.8333, 0.1667, 0.1805], ["Si", 1.0, 0.5, 0.2223], ["Si", 0.1667, 0.8333, 0.2223], ["Si", 0.0, 0.0, 0.2223], ["Si", 0.1667, 0.3333, 0.2223], ["Si", 0.3333, 0.6667, 0.2223], ["Si", 0.3333, 0.1667, 0.2223], ["Si", 0.5, 0.5, 0.2223], ["Si", 0.6667, 0.8333, 0.2223], ["Si", 0.5, 1.0, 0.2223], ["Si", 0.6667, 0.3333, 0.2223], ["Si", 0.8333, 0.6667, 0.2223], ["Si", 0.8333, 0.1667, 0.2223], ["C", 0.1667, 0.6667, 0.2362], ["C", 0.3333, 0.0, 0.2362], ["C", 0.1667, 0.1667, 0.2362], ["C", 0.3333, 0.5, 0.2362], ["C", 0.5, 0.8333, 0.2362], ["C", 0.5, 0.3333, 0.2362], ["C", 0.6667, 0.6667, 0.2362], ["C", 0.8333, 0.0, 0.2362], ["C", 0.6667, 0.1667, 0.2362], ["C", 0.8333, 0.5, 0.2362], ["C", 0.0, 0.8333, 0.2362], ["C", 0.0, 0.3333, 0.2362], ["H", 0.1667, 0.6667, 0.2598], ["H", 0.3333, 0.0, 0.2598], ["H", 0.1667, 0.1667, 0.2598], ["H", 0.3333, 0.5, 0.2598], ["H", 0.5, 0.8333, 0.2598], ["H", 0.5, 0.3333, 0.2598], ["H", 0.6667, 0.6667, 0.2598], ["H", 0.8333, 0.0, 0.2598], ["H", 0.6667, 0.1667, 0.2598], ["H", 0.8333, 0.5, 0.2598], ["H", 0.0, 0.8333, 0.2598], ["H", 0.0, 0.3333, 0.2598], ["O", 0.124, 0.9637, 0.839], ["O", 0.8542, 0.979, 0.8977], ["O", 0.2993, 0.8635, 0.7582], ["B", 0.7793, 0.8334, 0.8989], ["B", 0.3318, 0.3279, 0.8304], ["B", 0.8709, 0.2925, 0.8989], ["O", 0.1374, 0.4679, 0.8142], ["O", 0.4291, 0.4623, 0.7656], ["B", 0.518, 0.5405, 0.7415], ["O", 0.3267, 0.6625, 0.6425], ["O", 0.6976, 0.8992, 0.7724], ["O", 0.1803, 0.5981, 0.861], ["B", 0.8484, 0.3856, 0.7365], ["B", 0.992, 0.2113, 0.7756], ["O", 0.7482, 0.343, 0.7153], ["O", 0.3207, 0.6234, 0.9633], ["O", 0.5569, 0.1359, 0.8119], ["B", 0.512, 0.9076, 0.7304], ["La", 0.1593, 0.5818, 0.9129], ["O", 0.3459, 0.1952, 0.9607], ["O", 0.7856, 0.5889, 0.8412], ["O", 0.0054, 0.6756, 0.9205], ["O", 0.3153, 0.4625, 0.9231], ["O", 0.8026, 0.3238, 0.9217], ["B", 0.362, 0.2047, 0.6713], ["O", 0.4643, 0.9186, 0.7039], ["O", 0.8258, 0.4052, 0.7659], ["B", 0.3916, 0.0424, 0.8968], ["B", 0.1895, 0.8836, 0.7465], ["B", 0.5694, 0.761, 0.7647], ["O", 0.8349, 0.6514, 0.7187], ["O", 0.993, 0.9632, 0.6396], ["O", 0.142, 0.9546, 0.7675], ["La", 0.5482, 0.3823, 0.9324], ["O", 0.1945, 0.3606, 0.9671], ["O", 0.8325, 0.1995, 0.9639], ["B", 0.9628, 0.6551, 0.7165], ["B", 0.0034, 0.8415, 0.6497], ["B", 0.6266, 0.8192, 0.9371], ["O", 0.8637, 0.2085, 0.6412], ["O", 0.6965, 0.3353, 0.9654], ["O", 0.0034, 0.0126, 0.9639], ["B", 0.5441, 0.2266, 0.7925], ["La", 0.2795, 0.2038, 0.7393], ["B", 0.1031, 0.329, 0.8186], ["O", 0.4361, 0.1826, 0.773], ["O", 0.8056, 0.7641, 0.8752], ["O", 0.3354, 0.1619, 0.6419], ["O", 0.8632, 0.6699, 0.9631], ["O", 0.4878, 0.4792, 0.7149], ["O", 0.3773, 0.9413, 0.9169], ["O", 0.0206, 0.001, 0.7195], ["O", 0.0394, 0.8533, 0.6807], ["La", 0.8896, 0.8317, 0.7577], ["La", 0.3014, 0.9627, 0.808], ["O", 0.9729, 0.2177, 0.8065], ["O", 0.487, 0.186, 0.8986], ["B", 0.8266, 0.6762, 0.8164], ["O", 0.7487, 0.9625, 0.6887], ["O", 0.8415, 0.6089, 0.7905], ["O", 0.9923, 0.5851, 0.6939], ["O", 0.672, 0.827, 0.6409], ["La", 0.305, 0.4649, 0.6749], ["La", 0.2088, 0.6165, 0.7625], ["O", 0.8045, 0.2486, 0.8722], ["B", 0.9961, 0.7137, 0.9481], ["La", 0.9435, 0.0172, 0.8494], ["La", 0.6881, 0.4922, 0.6791], ["B", 0.4754, 0.9379, 0.9363], ["O", 0.2163, 0.7104, 0.8122], ["O", 0.306, 0.9876, 0.8714], ["O", 0.2182, 0.9576, 0.7167], ["O", 0.626, 0.6781, 0.7485], ["O", 0.0106, 0.3218, 0.9038], ["O", 0.3886, 0.2482, 0.8377], ["B", 0.9989, 0.3485, 0.6509], ["La", 0.6343, 0.2989, 0.8551], ["O", 0.127, 0.3324, 0.6392], ["La", 0.6568, 0.1444, 0.6802], ["O", 0.9933, 0.4306, 0.7318], ["O", 0.8674, 0.6994, 0.6415], ["O", 0.4989, 0.9963, 0.9633], ["O", 0.2104, 0.5807, 0.706], ["B", 0.088, 0.9465, 0.7041], ["O", 0.1278, 0.7984, 0.9635], ["O", 0.4817, 0.225, 0.6861], ["O", 0.5391, 0.8644, 0.9246], ["O", 0.669, 0.8405, 0.9651], ["O", 0.4882, 0.6794, 0.7906], ["O", 0.6752, 0.7494, 0.9186], ["O", 0.6823, 0.3388, 0.6422], ["O", 0.4676, 0.5045, 0.9656], ["B", 0.1822, 0.5999, 0.832], ["O", 0.0047, 0.4762, 0.6387], ["O", 0.1806, 0.2782, 0.8336], ["O", 0.4919, 0.9894, 0.6427], ["O", 0.5053, 0.4985, 0.6434], ["O", 0.9663, 0.462, 0.9633], ["B", 0.3259, 0.4884, 0.9534], ["O", 0.8676, 0.1386, 0.7592], ["B", 0.1951, 0.0164, 0.8655], ["B", 0.0522, 0.486, 0.7021], ["B", 0.73, 0.027, 0.7587], ["La", 0.0964, 0.1774, 0.9282], ["O", 0.0161, 0.365, 0.6824], ["B", 0.7494, 0.6188, 0.8694], ["La", 0.2599, 0.7976, 0.6753], ["O", 0.4098, 0.4672, 0.8185], ["O", 0.8517, 0.8108, 0.8132], ["O", 0.0614, 0.7247, 0.7397], ["O", 0.6298, 0.0355, 0.7415], ["O", 0.2632, 0.2284, 0.6862], ["O", 0.6649, 0.5039, 0.8859], ["B", 0.8298, 0.3288, 0.953], ["B", 0.7678, 0.4618, 0.7842], ["O", 0.6401, 0.3774, 0.7979], ["B", 0.445, 0.5354, 0.7926], ["B", 0.7229, 0.8997, 0.6646], ["O", 0.1313, 0.8338, 0.6369], ["O", 0.1456, 0.0809, 0.884], ["O", 0.1254, 0.2749, 0.7645], ["O", 0.4737, 0.7771, 0.7443]]}, "definitions": "The barrier for holes is the channel's valence edge less the insulator's, and that for electrons is the insulator's conduction edge less the channel's. By our own rule, the glass's valence edge passes over one filled level for every 20 anions, which in oxides usually puts it 0.2 to 0.7 eV under the highest, and with nitrogen can put it further. Its conduction edge passes over up to as many empty levels that are spread over fewer than ten atoms.", "run_times": ["r²SCAN and HSE06 on the channel's crystal (8 atoms): 8 s on 16 vCPUs (Intel Xeon).", "melt, quench and vibrations of the glass with PET-MAD, 6 runs (115 atoms): 2,564 to 2,788 s each on 4 vCPUs (AMD EPYC).", "r²SCAN relaxation of the glass in the DFT code, 6 runs (115 atoms): 233 to 749 s each on 16 vCPUs (AMD EPYC).", "levels of the glass in the DFT code, once with HSE06 and twice with dielectric-dependent PBE0, 6 runs (115 atoms): 263 to 948 s each on 16 vCPUs (AMD EPYC, Intel Xeon).", "melt and quench of the insulator on the channel with PET-MAD, 10 runs (290 atoms): 742 to 2,698 s each on 16 vCPUs (AMD EPYC, Intel Xeon).", "r²SCAN relaxation of the stack in the DFT code, 10 runs (386 atoms): 237 to 485 s each on 16 vCPUs (AMD EPYC, Intel Xeon)."]}